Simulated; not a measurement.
{"subject": "Segregation of S to the coincidence interface of Cu(111) with W(110)", "series": ["Guests at the coincidence interface of Cu(111) with W(110), in which the guest changes", "S at the interfaces of Cu (fcc), in which the other material or the faces that meet changes"], "method": "Plane-wave PAW r²SCAN, at a cutoff of 450 eV, with no spin–orbit coupling, zero-point energy or entropy. The periodic cell has 184 sites and one guest for every 1.11 nm² of the interface, 8.8 Å from its images. Its size is fixed, and its second interface, whose atoms are held, is 12.6 Å away across the Cu. The learned potential PET-MAD proposed forms at the interface from 68 starts. r²SCAN relaxed 8 of those forms, mostly the likeliest to be lowest. The perfect crystal, in a cell of 108 sites, was searched likewise. The starts had the guest both on sites and in holes, and an atom that it replaces goes to the perfect crystal. A guest beside a vacancy wasn't tried, and a large one may lie lower there. Nor was it tried on the sites of the W or inside that, where it may lie lower. Relaxations ran to 0.015 eV/Å, looser than the program's default, on 3 k-points with a Gaussian smearing of 0.25 eV. Each energy is a single point on 24 k-points, at a smearing of 0.15 eV, with a search for lower electronic states, extrapolated to no smearing. In those the program solves a few k-points and interpolates to the rest, which isn't its default, and the search's trials take a coarser mesh. The other cells' meshes are about as dense. The other methods are such single points on r²SCAN's lowest structures, scaled to their own volume of Cu: PBEsol (360 eV, lengths × 0.9964) and RPBE (360 eV, lengths × 1.0269). Neighbours are an element's atoms up to 1.25 times as far as its nearest. A segregation energy is a form's energy less that of the guest's lowest form in the perfect crystal, so a negative one means that the interface binds it. Whether the guest would dissolve or precipitate isn't tested.", "known_errors": "In our tests on 6 cases at interfaces, twice the area moved the lowest segregation energy by 0.04 eV on average (8% of the mean size, and at most 0.11 eV), and the change in the work of separation by 0.07 eV on average (8% of the mean size, and at most 0.18 eV). Harder searches on other potentials found a form over 0.05 eV lower, in the bulk or at the interface, in none of 20 random cases, and on the faces in 4 of 20. None of those tests had a compound wire or SiO2. ", "lab_check": "Too few measurements could be compared to pass or fail our segregation energies at interfaces. Against the only one, a loosely measured enthalpy at Al's interface with Al₂O₃, r²SCAN bound the guest too weakly, by 57% of the measured size.", "clean_interface": {"method": "r²SCAN", "surface_cells_of_wire_and_partner": [10, 8], "angle_between_their_shortest_lattice_vectors_deg": 5.3, "wire_strain_percent": 0, "partner_principal_strains_percent": [-0.3, -2.3], "wire_thickness_A": 12.6, "partner_thickness_A": 9.0, "wire_atoms_in_a_full_layer": 20, "wire_atoms_added_at_the_interface": 0, "wires_outer_layers": [{"atoms": 20, "spacing_from_the_partners_first_layer_A": 2.25}], "pairs_across_the_interface": {"Cu-W": {"shortest_A": 2.62, "within_3.53_A": {"pairs_per_nm2": 57.8, "mean_A": 2.87}}}, "work_of_separation_J_m2": 3.78, "work_of_parting_one_layer_within_the_wire_J_m2": 3.18, "found_by": "learned potentials' searches over translations and the number of the wire's atoms, with the lowest forms relaxed in r²SCAN. The orientation and termination were chosen, and the interface was kept sharp."}, "in_the_perfect_crystal": [{"form": "in place of Cu", "r²SCAN": {"site_without_the_guest": {"neighbours": "12 Cu at a mean 2.53 Å", "Voronoi_volume_A3": 11.4}, "guest_to_neighbours_A": {"Cu": [2.55, 2.55, 2.55, 2.56, 2.56, 2.56, 2.56, 2.56, 2.57, 2.57, 2.57, 2.57]}, "guest_Voronoi_volume_A3": 11.9, "largest_move_of_the_host_A": 0.04, "guest_Bader_charge_e": -0.75}}, {"form": "interstitial", "r²SCAN": {"nearest_site_of_the_clean_cell_A": 1.5, "guest_to_neighbours_A": {"Cu": [2.08, 2.12, 2.13, 2.14, 2.16, 2.23]}, "guest_Voronoi_volume_A3": 9.6, "largest_move_of_the_host_A": 0.58, "guest_Bader_charge_e": -0.8, "above_the_lowest_eV": 1.96}}], "at_the_interface": [{"form": "in place of Cu, 1.2 Å from the plane", "such_places_per_nm2": 3.61, "r²SCAN": {"site_without_the_guest": {"neighbours": "9 Cu at a mean 2.52 Å and 2 W at a mean 2.65 Å", "Voronoi_volume_A3": 12.1}, "guest_to_neighbours_A": {"Cu": [2.35, 2.35, 2.53, 2.6, 2.67, 2.74, 2.75, 2.8, 2.81], "W": [2.46, 2.47]}, "guest_Voronoi_volume_A3": 12.5, "largest_move_of_the_host_A": 0.13, "guest_Bader_charge_e": -0.86, "segregation_energy_eV": -0.58}}, {"form": "in place of Cu, 1.1 Å from the plane", "such_places_per_nm2": 3.61, "r²SCAN": {"site_without_the_guest": {"neighbours": "9 Cu at a mean 2.54 Å and 3 W at a mean 2.81 Å", "Voronoi_volume_A3": 12.2}, "guest_to_neighbours_A": {"Cu": [2.34, 2.4, 2.48, 2.6, 2.64, 2.69, 2.81, 2.9, 2.9], "W": [2.45, 2.46]}, "guest_Voronoi_volume_A3": 12.5, "largest_move_of_the_host_A": 0.17, "guest_Bader_charge_e": -0.85, "segregation_energy_eV": -0.55}}, {"form": "in place of Cu, 1.1 Å from the plane", "such_places_per_nm2": 3.61, "r²SCAN": {"site_without_the_guest": {"neighbours": "9 Cu at a mean 2.55 Å and 3 W at a mean 2.75 Å", "Voronoi_volume_A3": 12.4}, "guest_off_that_site_A": 0.43, "guest_to_neighbours_A": {"Cu": [2.29, 2.44, 2.65, 2.71, 2.84, 2.85, 2.86], "W": [2.44, 2.46, 2.59]}, "guest_Voronoi_volume_A3": 13.1, "largest_move_of_the_host_A": 0.14, "guest_Bader_charge_e": -0.9, "segregation_energy_eV": -0.53}}, {"form": "in place of Cu, 1.2 Å from the plane", "such_places_per_nm2": 3.61, "r²SCAN": {"site_without_the_guest": {"neighbours": "9 Cu at a mean 2.53 Å and 3 W at a mean 2.85 Å", "Voronoi_volume_A3": 12.2}, "guest_off_that_site_A": 0.33, "guest_to_neighbours_A": {"Cu": [2.35, 2.38, 2.47, 2.66, 2.66, 2.71, 2.74, 2.85, 2.87], "W": [2.45, 2.47]}, "guest_Voronoi_volume_A3": 12.6, "largest_move_of_the_host_A": 0.21, "guest_Bader_charge_e": -0.85, "segregation_energy_eV": -0.53}}, {"form": "in place of Cu, 1.1 Å from the plane (the roomiest site)", "such_places_per_nm2": 3.61, "r²SCAN": {"site_without_the_guest": {"neighbours": "9 Cu at a mean 2.55 Å and 3 W at a mean 2.78 Å", "Voronoi_volume_A3": 12.4}, "guest_off_that_site_A": 0.55, "guest_to_neighbours_A": {"Cu": [2.28, 2.41, 2.6, 2.74, 2.8], "W": [2.43, 2.46, 2.54]}, "guest_Voronoi_volume_A3": 13.2, "largest_move_of_the_host_A": 0.09, "guest_Bader_charge_e": -0.91, "segregation_energy_eV": -0.51}}, {"form": "in place of Cu, 3.1 Å from the plane", "such_places_per_nm2": 3.61, "r²SCAN": {"site_without_the_guest": {"neighbours": "12 Cu at a mean 2.54 Å", "Voronoi_volume_A3": 11.6}, "guest_to_neighbours_A": {"Cu": [2.47, 2.48, 2.48, 2.49, 2.55, 2.57, 2.59, 2.61, 2.64, 2.68, 2.69, 2.69]}, "guest_Voronoi_volume_A3": 12.0, "largest_move_of_the_host_A": 0.08, "guest_Bader_charge_e": -0.75, "segregation_energy_eV": -0.16}}, {"form": "in place of Cu, 3.2 Å from the plane (the tightest site)", "such_places_per_nm2": 3.61, "r²SCAN": {"site_without_the_guest": {"neighbours": "12 Cu at a mean 2.53 Å", "Voronoi_volume_A3": 11.4}, "guest_to_neighbours_A": {"Cu": [2.48, 2.49, 2.51, 2.51, 2.52, 2.54, 2.58, 2.6, 2.6, 2.6, 2.61, 2.71]}, "guest_Voronoi_volume_A3": 11.9, "largest_move_of_the_host_A": 0.09, "guest_Bader_charge_e": -0.76, "segregation_energy_eV": -0.08}}], "lowest_form": {"segregation_energy_eV": {"r²SCAN": -0.58, "PBEsol": -0.6, "RPBE": -0.64}, "agreement": "The methods agree on the sign. In r²SCAN, PBEsol and RPBE the interface binds the guest. They span 0.06 eV, or 9% of the largest."}, "cohesion": {"method": "The cell is parted between its two materials by 13 Å of vacuum, with a dipole correction, and relaxed. The change in the work of separation is the guest's energy on the faces less that in its lowest form at the interface (Rice and Wang's measure), so a positive one strengthens it and a negative one embrittles it. This is ideal brittle parting, with no plasticity, and it matters only as far as the guest gathers there. r²SCAN relaxed 4 of the potential's forms on the faces. The two materials stay joined at the cell's second interface.", "lab_check": "This sort missed its lab check, of the sign of a guest's effect on adhesion. With the guest in the lowest form that counted on either face, r²SCAN (in some cases r²SCAN+rVV10) had the right sign in 12 of 13 cases where it lowers a measured adhesion, and in 6 of 11 where it raises one (3 of 11 before we found values on oxides' faces unsound, and stopped counting them). With the guest kept on the wire's face those were 9 of 13 and 9 of 11. Most of the measurements are loose, and a bare face can be far more reactive than a real one.", "doubts": ["Some of these results are doubtful; see the notes after them."], "with_the_guest_on_the_face_of_the_wire": {"form": "added, 1.6 Å beyond the outermost plane of the face of Cu", "r²SCAN": {"guest_to_neighbours_A": {"Cu": [2.2, 2.21, 2.21]}, "largest_move_of_the_host_A": 0.12, "guest_Bader_charge_e": -0.65, "change_in_work_function_eV": 0.19, "segregation_energy_eV": -2.24}, "change_in_work_of_separation_eV_per_guest": {"r²SCAN": -1.66, "PBEsol": -1.39, "RPBE": -1.38}, "at_this_coverage": {"r²SCAN": {"J_m2": -0.24, "percent_of_the_clean_work": -6.4}}, "agreement": "The methods agree on the sign. In r²SCAN, PBEsol and RPBE it lowers the work of this parting, which isn't the easiest. They span 0.28 eV, or 17% of the largest."}, "with_the_guest_on_the_face_of_the_other_material": {"form": "added, 1.7 Å beyond the outermost plane of the face of W", "r²SCAN": {"guest_to_neighbours_A": {"W": [2.4, 2.4, 2.74, 2.75]}, "largest_move_of_the_host_A": 0.09, "guest_Bader_charge_e": -0.91, "change_in_work_function_eV": -0.02, "segregation_energy_eV": -3.95}, "change_in_work_of_separation_eV_per_guest": {"r²SCAN": -3.37, "PBEsol": -3.09, "RPBE": -3.12}, "at_this_coverage": {"r²SCAN": {"J_m2": -0.49, "percent_of_the_clean_work": -12.9}}, "agreement": "The methods agree on the sign. In r²SCAN, PBEsol and RPBE it lowers the work of separation of the interface. They span 0.28 eV, or 8% of the largest."}, "notes_on_the_results": {"doubts": ["The clean Cu parts more easily within itself, so this isn't where the joint would break, and its own atoms may also gain by staying on the other face."]}}, "structure": {"about": "The lowest form at the interface, relaxed in r²SCAN, in Å, from the guest outwards. The interface is normal to z.", "cell": [[0.0, 8.758, 0.0], [-12.641, 0.0, 0.0], [0.0, 0.73, 21.605]], "atoms": "S 0.00 0.00 0.00; Cu -1.18 -2.02 -0.18; Cu 1.25 1.98 -0.22; W -0.79 1.06 2.08; W 0.77 -1.14 2.05; Cu -2.52 0.27 -0.09; Cu 2.57 -0.31 -0.15; Cu -1.24 0.72 -2.25; Cu 1.32 0.61 -2.32; Cu -1.27 2.43 -0.17; Cu 0.06 -1.56 -2.32; Cu 1.35 -2.45 -0.23; W 2.39 1.10 2.10; W -2.39 -1.19 2.12; Cu -2.51 -1.44 -2.21; Cu 0.04 2.87 -2.29; Cu 2.57 -1.62 -2.30; W 0.80 3.26 2.07; W -0.81 -3.35 2.08; Cu -3.78 -1.93 -0.11; Cu 3.82 1.87 -0.15; Cu 0.04 4.37 -0.23; Cu 2.55 2.77 -2.29; Cu -3.78 0.75 -2.21; Cu -2.51 2.94 -2.22; Cu -1.24 -3.65 -2.24; Cu 3.80 0.57 -2.28; W 0.78 1.06 4.31; Cu -3.79 2.44 -0.11; W -2.38 3.21 2.10; Cu 0.02 1.39 -4.32; Cu -1.26 -0.77 -4.30; W -0.80 -1.14 4.32; W 2.37 -3.29 2.07; Cu 3.84 -2.50 -0.16; W -3.95 1.01 2.10; W 3.95 -1.10 2.07; Cu 1.31 -3.77 -2.31; Cu 1.29 -0.82 -4.36; Cu 2.55 4.04 -0.15; Cu -2.50 -4.08 -0.10; W 2.36 -1.12 4.31; W -2.38 1.04 4.34; Cu -5.06 0.13 -0.17; Cu 5.11 -0.21 -0.20; Cu -2.52 1.43 -4.28; Cu 2.55 1.36 -4.38; Cu 0.02 -3.00 -4.35; W -0.80 3.23 4.32; W 0.78 -3.32 4.31; W 3.96 3.28 2.07; W -3.96 -3.36 2.10; Cu -3.79 -3.63 -2.21; Cu -5.06 -1.47 -2.24; Cu -1.26 3.61 -4.30; Cu -3.79 -0.76 -4.28; Cu 5.05 -1.59 -2.29; Cu -2.53 -2.95 -4.28; Cu 1.28 3.56 -4.37; Cu 3.80 -3.81 -2.28; Cu 3.80 -0.83 -4.37; Cu 2.55 -3.03 -4.38; W 2.36 3.27 4.31; W 3.94 1.07 4.31; W -2.38 -3.35 4.34; W -3.96 -1.16 4.33; W 5.53 1.07 2.06; W -5.54 -1.15 2.07; Cu 5.04 2.79 -2.29; Cu -5.06 2.91 -2.24; Cu -0.01 -0.06 -6.38; Cu 5.09 4.17 -0.20; Cu -5.05 -4.26 -0.17; Cu -6.31 2.14 -0.23; Cu -6.29 -2.24 -0.22; W -3.96 3.22 4.34; W 3.94 -3.31 4.31; W 0.78 -1.13 6.58; W -0.80 1.04 6.59; W -5.53 3.22 2.08; Cu 6.31 0.66 -2.28; Cu -3.79 3.62 -4.27; W 5.53 -3.31 2.06; Cu -5.05 1.42 -4.29; Cu 3.80 3.55 -4.37; Cu 5.05 1.37 -4.35; Cu -1.27 2.16 -6.35; Cu -2.53 -0.02 -6.34; Cu -1.28 -2.22 -6.35; Cu 1.26 2.11 -6.42; Cu 2.53 -0.10 -6.44; Cu 1.26 -2.27 -6.42; W 2.36 1.07 6.57; W 5.52 -1.13 4.31; W -5.54 1.04 4.32; W -2.38 -1.16 6.60; Cu -5.06 -2.96 -4.29; Cu 5.05 -3.01 -4.35; W 0.78 3.25 6.58; W -0.80 -3.33 6.59; Cu 6.30 -3.72 -2.27; Cu -3.79 2.17 -6.34; Cu -6.32 -0.80 -4.33; Cu -3.79 -2.21 -6.34; W -2.38 3.22 6.60; W 2.36 -3.31 6.57; W 5.52 3.25 4.32; W 3.94 -1.12 6.57; W -3.96 1.03 6.60; Cu 3.79 2.09 -6.44; W -5.54 -3.33 4.32; Cu -0.01 -4.44 -6.39; Cu 3.79 -2.29 -6.44; Cu -5.05 -0.03 -6.35; Cu -2.54 -4.40 -6.34; Cu 5.06 -0.08 -6.42; Cu 2.53 -4.48 -6.45; W 3.94 3.26 6.57; W -3.96 -3.35 6.59; Cu 6.32 3.58 -4.33; Cu -1.30 0.73 -8.41; Cu -0.04 -1.51 -8.44; Cu 1.24 0.61 -8.47; W 5.52 1.06 6.58; W -5.54 -1.15 6.59; Cu -2.55 -1.42 -8.42; Cu -0.04 2.86 -8.44; W 0.78 1.07 8.82; W -0.80 -1.16 8.84; Cu 2.52 -1.61 -8.51; W 2.36 -1.10 8.80; W -5.54 3.23 6.59; W -2.38 1.01 8.84; W 5.52 -3.32 6.58; Cu -6.32 2.14 -6.38; Cu -5.05 -4.41 -6.35; Cu -6.32 -2.24 -6.38; Cu -1.30 -3.64 -8.41; Cu -3.79 0.77 -8.42; Cu -2.55 2.95 -8.42; Cu 2.51 2.77 -8.51; Cu 5.06 -4.46 -6.42; Cu 3.79 0.58 -8.51; Cu 1.24 -3.76 -8.48; W -0.80 3.22 8.84; W 0.78 -3.31 8.82; W 2.36 3.28 8.80; W 3.93 1.09 8.80; W -2.38 -3.37 8.84; W -3.97 -1.18 8.84; Cu -5.04 -1.46 -8.41; Cu -3.79 -3.61 -8.42; Cu 5.06 -1.57 -8.47; Cu 3.79 -3.80 -8.51; W 3.93 -3.29 8.80; W -3.97 3.20 8.84; Cu -5.04 2.92 -8.41; Cu 5.06 2.81 -8.47; W 5.51 -1.12 8.82; W -5.55 1.03 8.84; Cu -6.30 0.68 -8.44; Cu -0.03 1.38 -10.48; Cu -1.28 -0.64 -10.49; Cu 1.22 -0.97 -10.54; Cu -0.03 -3.00 -10.48; W 5.51 3.26 8.82; Cu 2.50 1.11 -10.61; W -5.55 -3.34 8.84; Cu -2.54 1.65 -10.54; Cu 1.22 3.40 -10.54; Cu -6.30 -3.70 -8.43; Cu -2.54 -2.73 -10.54; Cu -1.28 3.74 -10.49; Cu -3.81 -0.54 -10.54; Cu 3.79 -1.08 -10.61; Cu 2.50 -3.27 -10.61; Cu 3.79 3.30 -10.61; Cu -5.07 1.55 -10.49; Cu 5.07 1.22 -10.54; Cu -3.81 3.84 -10.54; Cu -5.07 -2.83 -10.49; Cu 5.07 -3.16 -10.54; Cu 6.32 -0.81 -10.48; Cu 6.32 3.57 -10.48"}, "run_times": ["relaxations with the learned potential PET-MAD, which propose the guest's sites, 3 runs (108 to 184 atoms): 130 to 459 s each on 16 vCPUs (AMD EPYC, Intel Xeon).", "r²SCAN relaxation, 4 runs (108 to 109 atoms): 79 to 245 s each on 8 vCPUs (AMD EPYC).", "r²SCAN single point, with a search for lower electronic states, in the DFT code, 9 runs (108 to 184 atoms): 354 to 2,067 s each on 16 vCPUs (AMD EPYC, Intel Xeon, Intel Xeon 6975P-C, Intel Xeon Platinum 8488C).", "r²SCAN single point, with a search for lower electronic states, in the DFT code, 2 runs (108 to 109 atoms): 29 to 35 s each on one H200.", "PBEsol stresses of the perfect crystal, for its lattice, in the DFT code (1 atoms): 4 s on 16 vCPUs (AMD EPYC).", "PBEsol single point, with a search for lower electronic states, in the DFT code, 2 runs (108 atoms): 319 to 324 s each on 8 vCPUs (AMD EPYC).", "RPBE stresses of the perfect crystal, for its lattice, in the DFT code (1 atoms): 5 s on 16 vCPUs (AMD EPYC).", "RPBE single point, with a search for lower electronic states, in the DFT code, 2 runs (108 atoms): 350 to 466 s each on 8 vCPUs (AMD EPYC).", "r²SCAN relaxation, 12 runs (184 to 185 atoms): 181 to 592 s each on 16 vCPUs (AMD EPYC, Intel Xeon).", "PBEsol single point, with a search for lower electronic states, in the DFT code, 5 runs (184 to 185 atoms): 28 to 42 s each on one H100.", "PBEsol single point, with a search for lower electronic states, in the DFT code (184 atoms): 606 s on 16 vCPUs (AMD EPYC).", "RPBE single point, with a search for lower electronic states, in the DFT code, 5 runs (184 to 185 atoms): 28 to 41 s each on one H100.", "RPBE single point, with a search for lower electronic states, in the DFT code (184 atoms): 711 s on 16 vCPUs (AMD EPYC).", "r²SCAN relaxation, 5 runs (184 to 185 atoms): 14 to 23 s each on one H100.", "r²SCAN single point, with a search for lower electronic states, in the DFT code (184 atoms): 1,166 s on 32 vCPUs (AMD EPYC).", "r²SCAN single point, with a search for lower electronic states, in the DFT code, 3 runs (184 to 185 atoms): 74 to 76 s each on one H100."]}